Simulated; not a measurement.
{"formula": "La2WO6", "space_group": "Pmn2_1", "property": "point defect", "of": {"defect": "interstitial O"}, "method": {"name": "HSE06 supercell at one k-point, with the atoms held where r²SCAN left them after a search in PBEsol, and corrected for its size", "program": "VASP 6.6.1, with our DFT code for the band gap and the permittivities, and pydefect 0.10.1 for the correction", "known_error": "This sort of defect wasn't checked systematically, but donors' levels deeper than 0.1 eV were 0.3 eV from measured ones on average, and anion vacancies' 0.5 eV."}, "notes": ["Charges from +4 to −2 were calculated, in a supercell of 108 atoms whose images lie 10.5 Å apart. There, at one mean-value k-point, away from Γ, VASP relaxed 24 defect structures with PBEsol, and then, with r²SCAN, the best at each charge that the defect held. A relaxation stops, often at its first step in the second functional, once it is predicted to gain under 4 meV more in the first or 8 meV in the second, and that gain is counted. One that runs out of steps may have up to 50 meV left. The size correction (after Kumagai and Oba) uses a static permittivity of 18 to 25 by axis.", "Only its likeliest places were calculated, so a lower one may have been missed.", "The remaining notes are on the crystal's structure and ground state.", "A real form can lie above another if it is made at high pressure or temperature. DFT can also misrank two forms, as r²SCAN puts rutile above anatase, and hcp Co above bcc.", "In a wide-gap oxide of Ti, V, Nb, Ta, Mo or W, the gap in r²SCAN is typically 0 to 15% below the measured edge of absorption, by our tests."], "caution": "Some of these results are doubtful; see the notes after them.", "structure": {"cell": {"a": 16.578, "b": 8.89, "c": 5.529}, "sites": [["La", "2a", 0, 0.0371, 0], ["La", "2a", 0, 0.7106, 0.4158], ["La", "4b", 0.1598, 0.0059, 0.5065], ["La", "4b", 0.1811, 0.3411, 0.0371], ["W", "2a", 0, 0.2492, 0.5205], ["W", "4b", 0.1682, 0.7299, 0.989], ["O", "2a", 0, 0.0077, 0.5414], ["O", "2a", 0, 0.4482, 0.5373], ["O", "4b", 0.0794, 0.2117, 0.2743], ["O", "4b", 0.0837, 0.2139, 0.7565], ["O", "4b", 0.0957, 0.874, 0.17], ["O", "4b", 0.0996, 0.7709, 0.7283], ["O", "4b", 0.1108, 0.5828, 0.1494], ["O", "4b", 0.2296, 0.572, 0.8593], ["O", "4b", 0.2416, 0.798, 0.231], ["O", "4b", 0.2449, 0.8608, 0.7701]], "relaxed_in": "r²SCAN", "starting_structure": "a measured one from the Crystallography Open Database"}, "values": {"stable_charges": null, "transition_levels": null}, "ground_state": {"method": "r²SCAN", "program": "our DFT code", "energy_above_hull_meV_per_atom": 7, "magnetic_order": "none"}, "notes_on_the_results": {"notes": ["VASP then ran HSE06 on seven of the defect's structures and on the perfect cell, with the atoms held. Those are the states that were stable in r²SCAN or might become so, and the hybrid hasn't tested any other charge. The valence-band top is the perfect cell's highest level, moved by r²SCAN's step from its k-point to the true top, and the gap of 4.3 eV is HSE06's by our DFT code. These values leave out spin–orbit coupling, which narrows the ground state's gap by 0.04 eV.", "Its levels in HSE06 aren't settled, since not every run finished soundly.", "Counting from the valence-band top, the study from r²SCAN's energies, in the same gap, has (+4/+3) at 0.17 eV; (+3/+1) at 0.90 eV; (+1/0) at 1.40 eV; (0/−1) at 1.74 eV; (−1/−2) at 1.94 eV.", "These further numbers aren't settled. By HSE06's own states, at +3, +2, +1, 0, −1 and −2, (+3/+2) lies 0.91 eV above the valence-band top, (+2/+1) lies 1.00 eV above the valence-band top, (+1/0) lies 1.46 eV above the valence-band top and (0/−2) lies 1.97 eV above the valence-band top.", "The remaining notes are on the crystal's structure and ground state.", "The crystal lies 7 meV per atom above another structure of this formula, one from the Materials Project in space group P2_12_12_1."]}, "run_times": {"this_property": ["Our DFT code, r²SCAN single point (54 atoms, 12 k-points): 43 s on 4 vCPUs (AMD EPYC).", "Our DFT code, HSE06 single point with band energies (54 atoms, 8 k-points, bands at 2 k-points): 6.3 min on 32 vCPUs (AMD EPYC).", "Our DFT code, r²SCAN single point with band energies (54 atoms, 30 k-points, bands at 4 k-points): 30 s on 16 vCPUs (AMD EPYC).", "Our DFT code, r²SCAN DFPT Γ-point phonons, permittivity and Born charges with their ground state (54 atoms, 12 k-points, further k-points of its own for the field's response): 8.0 min on 16 vCPUs (AMD EPYC).", "pydefect, finite-size charge corrections, 29 runs: 2 to 3 s each on 4 vCPUs, summing to 70 s.", "Its runs, timed or not, include those on the perfect crystal, and the semilocal search for the defect's structures."]}}